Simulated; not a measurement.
{"formula": "LaRh3Pd2", "space_group": "P6/mmm", "property": "magnetic moments under pressure", "method": {"name": "r²SCAN, from cells of slightly less and more volume with the shape and atoms relaxed, at 0 K", "program": "dft", "known_error": "In our tests of r²SCAN on three strongly magnetic metals, the net moment's fall with pressure was within 12% of the measured one in two of them, but three times too small in YFe₂, and in 29 crystals whose d ln m/d ln V was 1 or more, another meta-GGA found no magnetic order in half, and typically differed by a factor of two in the rest."}, "caution": "Some of these results are doubtful; see the notes after them.", "values": {"log_moment_slope_with_log_volume": null, "hydrostatic_bulk_modulus_GPa": 162}, "structure": {"cell": {"a": 5.3, "c": 4.362}, "sites": [["La", "1a", 0, 0, 0], ["Rh", "3g", 0.5, 0, 0.5], ["Pd", "2c", "1/3", "2/3", 0]], "relaxed_in": "r²SCAN", "starting_structure": "a calculated one from the Alexandria database"}, "ground_state": {"method": "r²SCAN", "program": "dft", "energy_above_hull_meV_per_atom": 62, "magnetic_order": "antiferromagnetic", "kind_of_order_is_decided_in_this_method": false}, "notes_on_the_results": {"notes": ["With 2% less and more volume (steps of 0.02 in ln V), and the shape and atoms relaxed, in the same magnetic order, the pressure changes by +3.38 and −3.11 GPa, which is a bulk modulus of 162 GPa. Each 1% of volume changes a by 0.30% and c by 0.39%.", "The moments are lost when squeezed, so no slope is given. From the squeezed cell to the stretched one, the integral of the spin density's size is 0.000, 0.126 and 0.168 μB per atom.", "Its elastic constants didn't settle whether the structure is mechanically stable, and these results are for it with its symmetry kept.", "The remaining notes are on the crystal's structure and ground state.", "The magnetic order is undecided, since the lowest states are too close to rank with confidence. Only some starts reach its moments, and DFT often gives such a metal moments that the real one lacks, so this one's may not be real."]}, "run_times": {"this_property": ["r²SCAN relaxation in a fixed cell, 9 runs (12 atoms, 600 k-points, spin-polarised, 1 step): 29 to 94 s each on 16 vCPUs (Intel Xeon), summing to 8.1 min."]}}